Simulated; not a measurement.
{"formula": "Sn3Ge", "space_group": "P-4m2", "property": "Bader charges", "method": {"name": "r²SCAN, with Bader's analysis of the density", "program": "our DFT code", "known_error": "In our tests on over 100 crystals, our DFT code's and VASP's mean charges of an element differed by 0.01 e in the median, and by about 0.3 e at most, in perchlorates, where our DFT code's match a calculation with all the electrons."}, "notes": ["Sites are numbered by element in the order of the structure's list, and are given only where an element's atoms differ by 0.05 e or more.", "A Bader charge is not an oxidation state: in a salt it's usually smaller, and in an alloy it also counts how the atoms share the space.", "Our own script averages the atoms' charges, and gives any maximum of the density on a bond between two like atoms of a non-metal or metalloid to those atoms.", "Electrons between the atoms, as in an electride, count as an atom's unless the density has a maximum there.", "The values leave out spin–orbit coupling.", "The remaining notes are on the crystal's structure and ground state.", "r²SCAN puts grey tin, the reference for Sn, about 0.1 eV per atom too far below white tin, the metal (against the real difference in Mehl et al., arXiv:2010.07168). So a metal's formation energy can be about 0.1 eV too high for each Sn atom, as our fit to measured intermetallics also finds, with a wide scatter. That changes its energy above the hull only where elemental Sn is a competing phase."], "values": {"mean_charges_e": {"Sn": 0.11, "Ge": -0.32}, "charges_of_unlike_sites_e": {"Sn1": -0.04, "Sn2": 0.18}, "mean_basin_volumes_Å3": {"Sn": 33.0, "Ge": 29.2}}, "structure": {"cell": {"a": 4.486, "c": 6.37}, "sites": [["Sn", "1a", 0, 0, 0], ["Sn", "2g", 0, 0.5, 0.266], ["Ge", "1c", 0.5, 0.5, 0.5]], "relaxed_in": "r²SCAN", "starting_structure": "an ordered model of a disordered alloy, made by putting other elements into a structure from the Materials Project or the Crystallography Open Database and relaxing it with the learned potential PET-OMat"}, "ground_state": {"method": "r²SCAN", "program": "our DFT code", "energy_above_hull_meV_per_atom": 40, "magnetic_order": "none"}, "run_times": {"this_property": ["Our DFT code, r²SCAN single point with Bader charges (4 atoms, 1,694 k-points): 24 s on 4 vCPUs (AMD EPYC)."]}}